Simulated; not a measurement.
{"formula": "Th2Cu4GaSi3", "space_group": "P-4m2", "property": "orbital make-up of the electronic states", "method": {"name": "r²SCAN, with Löwdin's projections of the states", "program": "our DFT code", "known_error": "In our tests on 61 crystals, our DFT code and VASP agreed within 0.05 eV on a centre and 1 point on a share nine times in ten, but another choice of orbitals often changes a share by 10 to 60% of itself, and typically moves a centre by 0.1 eV, or by 0.3 for an early metal's d and 0.7 for a metal's p."}, "notes": ["Our DFT code projects the states on free atoms' orbitals, made orthogonal by Löwdin's method, and our own script averages over energy, so counts and shares are approximate.", "A shell's centre is the mean energy of the middle 80% of its filled states, over all its element's atoms, and its marks are the means around their 10% and 90% points. Its count includes its share of the bonds, so a formally empty shell has one too.", "Energies are from the Fermi level, and states are counted down to −12 eV, or −17 for Th 6d, Ga 4s, Ga 4p and Si 3p. A shell may have gaps between its marks, so its centre is a mean and needn't be a level. Weight in a distant band can pull a mark far out, and the centre too.", "Densities of states are of both spins, and are converged to about 5%, except beside narrow peaks and in dips. Those at the Fermi level are averaged over about 0.1 eV, so beside a steep edge they take in its tail.", "The rest of the states lies in shells that aren't named, such as most elements' outer s, or in no orbital, as between the atoms. Most metals' empty p shells aren't projected on, so their neighbours' counts and shares take in part of that weight.", "The d shell of Th is wide enough to take in part of the neighbours' states, so its weight in the filled states and at the Fermi level can be too high.", "The f shell of Th is empty in the free atom, so its count is mixed in from other states, and its weight in the filled states and at the Fermi level depends much on the projection.", "These states are calculated without spin–orbit coupling, which would split Th 5f and Th 6d."], "structure": {"cell": {"a": 4.123, "c": 9.867}, "sites": [["Th", "2g", 0, 0.5, 0.244], ["Cu", "1a", 0, 0, 0], ["Cu", "1b", 0.5, 0.5, 0], ["Cu", "2g", 0, 0.5, 0.6328], ["Ga", "1c", 0.5, 0.5, 0.5], ["Si", "1d", 0, 0, 0.5], ["Si", "2g", 0, 0.5, 0.8721]], "relaxed_in": "r²SCAN", "starting_structure": "a calculated one from the Alexandria database"}, "values": {"filled_shells": {"Th 6d": {"electrons_per_atom": 3.0, "centre_eV": -3.03, "lower_mark_eV": -7.9, "upper_mark_eV": -0.6}, "Th 5f": {"electrons_per_atom": 0.5, "centre_eV": -2.04, "lower_mark_eV": -5.4, "upper_mark_eV": -0.3}, "Cu 3d": {"electrons_per_atom": 9.6, "centre_eV": -3.88, "lower_mark_eV": -4.8, "upper_mark_eV": -2.7}, "Ga 4s": {"electrons_per_atom": 1.2, "centre_eV": -6.74, "lower_mark_eV": -10.0, "upper_mark_eV": -1.9}, "Ga 4p": {"electrons_per_atom": 2.3, "centre_eV": -3.47, "lower_mark_eV": -8.5, "upper_mark_eV": -0.8}, "Si 3p": {"electrons_per_atom": 3.1, "centre_eV": -3.35, "lower_mark_eV": -6.1, "upper_mark_eV": -0.9}}, "states_at_the_fermi_level_per_eV_per_atom": 0.26, "mean_states_per_eV_per_atom_in_ranges_from_the_fermi_level": {"−1.5 to 0 eV": 0.46, "−0.3 to 0 eV": 0.32, "0 to 0.3 eV": 0.24, "0 to 1.5 eV": 0.37}, "shares_at_the_fermi_level_percent": {"Th 6d": 27, "Si 3p": 24, "Cu 3d": 14, "Th 5f": 14, "Ga 4p": 8, "Ga 4s": 3, "the rest": 10}, "states_at_the_fermi_level_per_eV_per_atom_of_its_element": {"Th 6d": 0.35, "Th 5f": 0.18, "Cu 3d": 0.092, "Ga 4s": 0.074, "Ga 4p": 0.2, "Si 3p": 0.21}}, "ground_state": {"method": "r²SCAN", "program": "our DFT code", "energy_above_hull_meV_per_atom": 0, "magnetic_order": "none"}, "notes_on_the_results": {"notes": ["Within 1.5 eV of the Fermi level the density of states, per eV and atom and averaged over about 0.1 eV, is highest (0.80) at the upper end of that range. Within 1.5 eV of the Fermi level it is lowest (0.13) at +0.45 eV."]}, "run_times": {"this_property": ["Our DFT code, r²SCAN single point with density of states (10 atoms, 324 k-points, 1,792-point k-mesh for the density of states): 54 s on 16 vCPUs (Intel Xeon)."]}}